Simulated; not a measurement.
{"formula": "Y2W2O9", "space_group": "Pbcn", "property": "effective masses", "method": {"name": "r²SCAN without spin–orbit coupling or phonons, as the bare bands' conductivity masses, averaged over each edge's carriers at 300 K", "program": "The DFT code and BoltzTraP2 26.3.1"}, "notes": ["A carrier's mass is the harmonic mean over directions.", "The distance to the next band is the least at one k-point, among the states within 0.1 eV of the edge.", "Spin–orbit coupling on its heavy atoms can change the masses markedly.", "Values are capped at 50 mₑ. A heavier mass is only rough, and the interpolation's noise can make it far too light.", "Coordinates of k are in the reciprocal axes of the conventional cell.", "The remaining notes are on the crystal's structure and ground state.", "The gap in r²SCAN is typically 20 to 30% too narrow, by our tests."], "caution": "Some of these results are doubtful; see the notes after them.", "values": {"electron_mass_mₑ": 3.2, "electron_masses_by_direction_mₑ": {"along c": 1.5, "along b": 4.2, "along a": 39}, "electron_density_of_states_mass_mₑ": 4.8, "effective_density_of_conduction_states_at_300_K_per_cm3": 2.6e+20, "conduction_bottom_at": "near k = (0, 0.14, 0)", "distance_to_the_next_conduction_band_eV": 0.0, "hole_mass_mₑ": 2.3, "hole_masses_by_direction_mₑ": {"along b": 0.91, "along c": 4.4, "along a": "over 50"}, "hole_density_of_states_mass_mₑ": 6.0, "effective_density_of_valence_states_at_300_K_per_cm3": 3.6e+20, "valence_top_at": "zone-boundary point k = (0, 0, 0.5)", "distance_to_the_next_valence_band_eV": 0.0}, "structure": {"cell": {"a": 22.969, "b": 5.318, "c": 5.535}, "sites": [["Y", "8d", 0.2017, 0.2244, 0.0472], ["W", "8d", 0.0756, 0.2546, 0.6378], ["O", "4c", 0, 0.6515, 0.25], ["O", "8d", 0.0552, 0.066, 0.3934], ["O", "8d", 0.1, 0.461, -0.0116], ["O", "8d", 0.1463, 0.1148, 0.6986], ["O", "8d", 0.2402, 0.4967, 0.3036]], "relaxed_in": "r²SCAN", "starting_structure": "a calculated one from the Materials Project"}, "ground_state": {"method": "r²SCAN", "program": "dft", "energy_above_hull_meV_per_atom": 63, "magnetic_order": "none"}, "notes_on_the_results": {"notes": ["Holes, whose edge lies at the zone-boundary point k = (0, 0, 0.5): 0.91 mₑ along b, 4.36 along c and 4600 along a, with a harmonic mean of 2.27. Their density-of-states mass, with all bands and valleys, is 5.95 mₑ. Four bands meet at the edge, to within 5 meV.", "The remaining notes are on the crystal's structure and ground state.", "Another structure of this formula, one from the Materials Project in space group P-1, lies 20 meV per atom below the crystal."], "on_the_method": {"known_error": "We have no test on bands as narrow as its electrons', whose masses depend strongly on the functional, and whose real carriers often hop as small polarons, while in our tests the holes' masses of nine semiconductors were 13% off HSE06's."}}, "run_times": {"this_property": ["r²SCAN single point with band energies, 6 runs (52 atoms, 18 k-points): from 6 s (bands at 2 k-points) to 2.1 min (bands at 320 k-points) on 16 vCPUs (AMD EPYC), summing to 6.4 min.", "BoltzTraP2, band interpolation and Boltzmann transport (52 atoms, 14 bands, 379 irreducible k-points): 6 s on 4 vCPUs (AMD EPYC).", "Together these used 1.7 vCPU-hours."]}}